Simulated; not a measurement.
{"series": "Guests put into the same voids of amorphous Cu₅₀Zr₅₀, in which only the guest changes", "guest": "Si", "host": "amorphous Cu₅₀Zr₅₀", "what": "One extra Si atom, put in turn into each cell's roomiest void and the roomiest that lies 4.5 Å or more from that, and the lowest way that was found out of the place in which it comes to rest. That can be the site of a host atom, which it has pushed away. These are single hops, often uphill or with neighbours moving too, and not a path across the film.", "method": "Plane-wave PAW DFT in our DFT code, in neutral cells at the host's own lattice, with a Gaussian smearing of 0.1 eV and no vibrational terms. r²SCAN relaxed the atoms to about 0.025 eV/Å, and ran climbing-image elastic bands to 0.06, at the one k-point (¼, ¼, ¼) and without the program's default test that a top has only one unstable direction. Its energies are single points with a search for lower electronic states, on a shifted 2×2×2 mesh, with a smooth cutoff centred on 510 eV, and are extrapolated to no smearing. PBEsol and RPBE have the same structures, scaled to the host's volume in that functional, with no relaxation or search of their own, so a very low barrier can come out negative. They start from r²SCAN's state, or for a foreign guest from V to Ni afresh, with a moment on it.", "search": "The learned potential PET-MAD-S 1.6 let the guest fall, up to six times, to any lower state that it found within 2 Å or behind a barrier under 0.3 eV. It then pulled it in up to 16 directions until it rested in a well 2 Å or more away, and relaxed up to six of those paths. r²SCAN ran up to four of the lowest. From r²SCAN's start, another learned potential then made bands to up to 32 points around the guest, and r²SCAN ran up to three of the lowest. Where r²SCAN met a lower start, both searches proposed again from there, for up to six rounds in all. r²SCAN's lowest band from the last start that moves the guest 1.8 Å or more is given, with any that ends in a well preferred.", "definitions": "The solution energy is the cell's with the guest, less the host's and that of an atom of the guest's element. Where the host relaxed to a lower state once the guest was taken out, that state is the reference (host_settled_by_eV). The barrier is the path's top over its start, and the top over the element is the sum of those two. Any settling of the glass along the path counts in its top and end. An element's reference is its crystal, relaxed in each functional: diamond-type Si. A rate is (kT/h) exp(−barrier/kT), with that prefactor assumed, for a guest that is already at the start. It ignores the hop back, and so is no rate of diffusion. Neighbours lie within 0.45 Å of the sum of the two covalent radii. Charges and volumes are Bader's, and are null where the program warned of unstable basins at or beside the guest, and for Be, whose charges proved erratic. Moments are Hirshfeld's, and in a host that is otherwise no magnet a small one on the cell alone may be an artefact. atoms_near lists those within 3.6 Å of the guest, by their x, y and z from it in Å. band is at the one k-point, and gives each image's distance of the guest from its start in Å, and its energy in eV. Of the other bands, an unfinished one was usually stopped as too high, so its top is no saddle, and one to no well ends under 0.05 eV below its top. band's_warnings are the program's own codes. estimated_change_at_a_relaxed_volume_eV comes from the pressures and the bulk modulus, and isn't included in any value.", "lab_check": "This missed its check. In 16 scored cases in glasses of metals alone, the main method's mean barrier was on average 48% from the measured activation energy of diffusion (Hahn et al., 1987; Dörner and Mehrer, 1991; Sharma et al., 1994; Faupel et al., 2003; Rigoni et al., 2024), and too low in all, where our mark was 20%. So these single hops' barriers and rates shouldn't be taken for those of long-range diffusion. Changes between guests in one glass were off by a mean of 0.18 eV, or 65% of their measured size, and 8 of the 8 over 0.3 eV had the right sign. Ag's mean barrier in CuZr was 32% over a doubtful measurement that we had set aside beforehand. No solution energy was checked.", "known_errors": "Sites differ, so in nitrides and carbides a case's mean solution energy has a standard error of about 0.24 eV (34% of its typical size), and its mean barrier one of 0.23 eV (18%). In other hosts those are 0.16 eV (26%) and 0.18 eV (16%). A missed path leaves a barrier too high, and a missed site leaves a solution energy too high and usually its barrier too low. A settling of the glass that no run exposed counts as binding, and leaves a solution energy too low. The later rounds of the search lowered the first round's top by over 0.1 eV in 161 of 791 voids. In 5% of hops the motion across the top is chiefly the host's, so the barrier of the guest's own step may differ. In 15 cases, a search twice as hard from another seed moved 90 solution energies by a mean of 0.24 eV (31% of their mean size): 22 down and 14 up by over 0.1 eV, and at worst by 2.0. It moved 88 barriers by a mean of 0.29 eV (22% of their mean size): 22 down and 24 up by over 0.1 eV, and at worst by 2.5. It moved those 15 cases' mean barriers by a mean of 0.16 eV (12% of their mean size). Going from the one k-point to the mesh moved 1309 barriers of voids and vacancies by a mean of 0.05 eV (5% of their mean size), and a 3×3×3 mesh then moved 16 voids' barriers by a mean of 0.02 eV (1% of their mean size). VASP's r²SCAN, on the same structures, differed from 23 barriers by a mean of 0.005 eV (0.5% of their mean size). The test of a top's order left 13 voids' barriers unchanged, 12 of them in metallic glasses. Three more, in trial cells of nitrides, gave no comparison, as the repeat found a lower start. No larger cell was tried.", "the_host": {"cells": "3 periodic cells with no surface, chosen from four or five for a low energy and no strong Bragg peak, though so small a cell can be partly ordered or demixed. Learned potentials quenched them from the melt (NEP89, under 1 GPa, at about 1 and 6 K/ps). The learned PET-MAD-S 1.6 annealed each briefly and kept whichever of 530 or more local disturbances, swaps of unlike atoms among them, lowered it, and r²SCAN relaxed it to about zero stress. Such a glass can still settle further, and a deposited film can be more porous, less pure or crystalline.", "atoms_in_a_cell": {"Cu": 50, "Zr": 50}, "in_r²SCAN_without_spin": {"density_g_cm3": 7.39, "one_cell's_rough_bulk_modulus_GPa": 120, "states_at_the_Fermi_level_per_eV_and_atom": 0.82}}, "over_the_voids": {"solution_energy_eV": {"count": 6, "mean": {"r²SCAN": -1.17, "PBEsol": -1.23, "RPBE": -1.09}, "r²SCAN's_range": [-1.53, -0.56], "r²SCAN's_standard_error": 0.15, "methods'_agreement_beyond_0.05_eV": {"on_each_member's_sign": {"agree": 6, "disagree": 0}, "on_each_pair's_order": {"agree": 14, "disagree": 0, "too_close_to_tell": 1}}}, "barrier_eV": {"count": 6, "mean": {"r²SCAN": 0.9, "PBEsol": 0.86, "RPBE": 0.83}, "r²SCAN's_range": [0.47, 1.28], "r²SCAN's_standard_error": 0.14, "methods'_agreement_beyond_0.05_eV": {"on_each_member's_sign": {"agree": 6, "disagree": 0}, "on_each_pair's_order": {"agree": 11, "disagree": 2, "too_close_to_tell": 2}}}, "top_over_the_element_eV": {"count": 6, "mean": {"r²SCAN": -0.27, "PBEsol": -0.38, "RPBE": -0.26}, "r²SCAN's_range": [-0.5, -0.09], "r²SCAN's_standard_error": 0.06, "methods'_agreement_beyond_0.05_eV": {"on_each_member's_sign": {"agree": 6, "disagree": 0}, "on_each_pair's_order": {"agree": 8, "disagree": 1, "too_close_to_tell": 6}}}}, "voids": [{"cell": 1, "solution_energy_eV": {"r²SCAN": -1.44, "PBEsol": -1.44, "RPBE": -1.35}, "barrier_eV": {"r²SCAN": 1.28, "PBEsol": 1.08, "RPBE": 1.16}, "top_over_the_element_eV": {"r²SCAN": -0.16, "PBEsol": -0.36, "RPBE": -0.19}, "end_over_start_eV": {"r²SCAN": 0.69, "PBEsol": 0.52, "RPBE": 0.65}, "log10_of_the_hop's_rate_per_s": {"100 °C": {"r²SCAN": -4.4, "PBEsol": -1.7, "RPBE": -2.8, "spread": 2.7}, "400 °C": {"r²SCAN": 3.5, "PBEsol": 5.0, "RPBE": 4.5, "spread": 1.5}}, "in_r²SCAN": {"start's_distance_from_the_void_Å": 0.1, "at_the_start": {"neighbours": {"Zr": {"count": 8, "shortest_Å": 2.6, "mean_Å": 2.76}}, "charge_e": -2.08, "volume_Å³": 24.3, "moment_μB": 0.0, "atoms_near": "Zr 2.41 -0.74 0.61; Zr -0.06 0.38 2.57; Zr -1.38 1.92 -1.18; Zr 0.06 -1.87 -1.87; Zr -2.67 -0.78 -0.08; Zr 1.58 0.89 -2.25; Zr 1.54 2.34 0.82; Zr -0.51 -2.56 1.44; Cu -1.44 -0.01 -3.08"}, "host_atoms_displaced_over_1_Å_at_the_start": {}, "rise_in_the_cell's_pressure_on_insertion_GPa": 1.15, "estimated_change_at_a_relaxed_volume_eV": {"solution_energy": -0.06, "barrier": 0.01}, "at_the_top": {"neighbours": {"Cu": {"count": 3, "shortest_Å": 2.44, "mean_Å": 2.51}, "Zr": {"count": 6, "shortest_Å": 2.61, "mean_Å": 2.82}}, "charge_e": -1.33, "volume_Å³": 20.8, "moment_μB": 0.0, "cell's_moment_μB": 1.2, "atoms_near": "Cu 1.12 0.45 2.12; Cu 1.82 -1.55 0.53; Zr -0.23 0.59 -2.53; Zr -1.30 -1.02 2.05; Cu 0.58 -2.09 -1.51; Zr 1.87 1.97 -0.21; Zr -2.11 -1.66 -0.91; Zr -2.58 1.37 -0.29; Zr -0.32 2.63 1.72; Cu -0.38 -3.12 0.65; Zr 2.87 -0.09 -2.02"}, "moving_most_across_the_top": "Zr, 3.5 Å from the guest", "at_the_end": {"neighbours": {"Cu": {"count": 5, "shortest_Å": 2.27, "mean_Å": 2.49}, "Zr": {"count": 5, "shortest_Å": 2.69, "mean_Å": 2.89}}, "charge_e": -0.81, "volume_Å³": 18.1, "moment_μB": 0.0}, "jump_Å": 3.49, "neighbours_left_behind": 5, "other_atoms_that_moved_over_1_Å": ["Cu 1.2", "Zr 1.1"], "band": [[0.0, 0.0], [0.5, 0.51], [1.3, 1.08], [2.0, 1.31], [2.3, 1.32], [2.4, 1.26], [2.8, 1.13], [3.1, 0.86], [3.2, 1.04], [3.2, 1.0], [3.5, 0.75]], "other_bands'_tops_eV": ["1.37", "1.37", "1.38", "1.38", "1.56 (unfinished)"], "moved_with_spin": false, "rise_in_the_cell's_pressure_from_start_to_top_GPa": -0.12}}, {"cell": 1, "solution_energy_eV": {"r²SCAN": -0.56, "PBEsol": -0.57, "RPBE": -0.47}, "barrier_eV": {"r²SCAN": 0.47, "PBEsol": 0.29, "RPBE": 0.32}, "top_over_the_element_eV": {"r²SCAN": -0.09, "PBEsol": -0.28, "RPBE": -0.16}, "end_over_start_eV": {"r²SCAN": -0.52, "PBEsol": -0.54, "RPBE": -0.48}, "log10_of_the_hop's_rate_per_s": {"100 °C": {"r²SCAN": 6.5, "PBEsol": 8.9, "RPBE": 8.6, "spread": 2.4}, "400 °C": {"r²SCAN": 9.6, "PBEsol": 11.0, "RPBE": 10.8, "spread": 1.4}}, "in_r²SCAN": {"start's_distance_from_the_void_Å": 0.7, "at_the_start": {"neighbours": {"Cu": {"count": 5, "shortest_Å": 2.33, "mean_Å": 2.54}, "Zr": {"count": 5, "shortest_Å": 2.56, "mean_Å": 2.74}}, "charge_e": -0.97, "volume_Å³": 17.6, "moment_μB": 0.0, "atoms_near": "Cu -2.17 -0.81 -0.29; Cu -0.31 -1.14 -2.13; Cu 1.52 0.84 -1.80; Zr 1.79 -1.82 -0.26; Zr -1.28 1.57 1.64; Cu 0.29 2.64 -0.42; Cu 0.83 -0.38 2.56; Zr 2.21 1.28 0.96; Zr -1.47 1.31 -1.97; Zr -1.30 -1.80 2.06"}, "host_atoms_displaced_over_1_Å_at_the_start": {}, "rise_in_the_cell's_pressure_on_insertion_GPa": 1.12, "estimated_change_at_a_relaxed_volume_eV": {"solution_energy": -0.06, "barrier": 0.02}, "at_the_top": {"neighbours": {"Cu": {"count": 3, "shortest_Å": 2.34, "mean_Å": 2.61}, "Zr": {"count": 6, "shortest_Å": 2.67, "mean_Å": 2.9}}, "charge_e": -1.03, "volume_Å³": 20.5, "moment_μB": 0.0, "atoms_near": "Cu -1.12 -1.70 -1.16; Zr 0.19 2.07 1.67; Cu 1.19 2.15 -1.10; Zr -0.27 -2.36 1.35; Zr -0.51 0.69 -2.64; Cu -1.40 2.38 -0.40; Zr 2.89 0.42 0.22; Zr 1.79 -2.16 -1.19; Cu 1.98 -1.18 2.04; Zr -3.11 0.14 -0.91; Zr -0.92 -0.16 3.27; Cu -2.65 1.38 1.77; Cu 2.35 0.30 -2.56; Cu -2.88 -1.38 1.42"}, "moving_most_across_the_top": "the guest", "at_the_end": {"neighbours": {"Cu": {"count": 4, "shortest_Å": 2.26, "mean_Å": 2.51}, "Zr": {"count": 6, "shortest_Å": 2.67, "mean_Å": 2.79}}, "charge_e": -0.96, "volume_Å³": 17.7, "moment_μB": 0.0}, "jump_Å": 3.59, "neighbours_left_behind": 7, "other_atoms_that_moved_over_1_Å": ["Cu 1.8"], "band": [[0.0, 0.0], [0.3, 0.3], [0.7, 0.24], [1.4, 0.5], [2.2, 0.14], [2.3, -0.11], [2.3, 0.21], [2.6, 0.11], [2.8, 0.32], [3.3, 0.05], [3.6, -0.6]], "other_bands'_tops_eV": ["0.50", "0.80 (unfinished)", "0.80 (unfinished)", "0.83 (unfinished)", "1.41 (unfinished)"], "moved_with_spin": false, "rise_in_the_cell's_pressure_from_start_to_top_GPa": -0.18}}, {"cell": 2, "solution_energy_eV": {"r²SCAN": -1.53, "PBEsol": -1.62, "RPBE": -1.46}, "barrier_eV": {"r²SCAN": 1.14, "PBEsol": 1.17, "RPBE": 1.11}, "top_over_the_element_eV": {"r²SCAN": -0.39, "PBEsol": -0.45, "RPBE": -0.36}, "end_over_start_eV": {"r²SCAN": 0.46, "PBEsol": 0.61, "RPBE": 0.58}, "log10_of_the_hop's_rate_per_s": {"100 °C": {"r²SCAN": -2.5, "PBEsol": -2.9, "RPBE": -2.1, "spread": 0.8}, "400 °C": {"r²SCAN": 4.6, "PBEsol": 4.4, "RPBE": 4.9, "spread": 0.5}}, "in_r²SCAN": {"start's_distance_from_the_void_Å": 0.3, "at_the_start": {"neighbours": {"Cu": {"count": 3, "shortest_Å": 2.42, "mean_Å": 2.53}, "Zr": {"count": 6, "shortest_Å": 2.66, "mean_Å": 2.73}}, "charge_e": null, "moment_μB": 0.0, "cell's_moment_μB": 1.7, "atoms_near": "Cu -0.42 -1.26 -2.02; Cu 0.18 -1.73 1.70; Zr -0.59 0.73 2.49; Zr 1.02 1.13 -2.21; Zr 2.19 -1.48 -0.49; Zr -2.18 1.39 -0.79; Cu -0.07 2.72 0.25; Zr 2.21 1.51 0.90; Zr -2.11 -1.90 0.02; Cu 0.16 -3.40 -0.30"}, "host_atoms_displaced_over_1_Å_at_the_start": {}, "rise_in_the_cell's_pressure_on_insertion_GPa": 0.82, "estimated_change_at_a_relaxed_volume_eV": {"solution_energy": -0.03, "barrier": -0.04}, "at_the_top": {"neighbours": {"Cu": {"count": 1, "shortest_Å": 2.49, "mean_Å": 2.49}, "Zr": {"count": 6, "shortest_Å": 2.68, "mean_Å": 2.81}}, "charge_e": -1.41, "volume_Å³": 23.0, "moment_μB": 0.0, "cell's_moment_μB": 1.7, "atoms_near": "Cu -1.54 -1.04 1.66; Zr 1.09 -1.42 -2.00; Zr 0.93 -0.19 2.60; Zr -0.69 1.52 -2.24; Zr 0.76 2.64 0.60; Zr -2.05 1.43 1.36; Zr 0.16 -2.85 0.79; Cu 2.82 1.02 1.00; Zr 2.34 1.45 -1.85; Cu -1.40 -2.83 -1.27; Zr -3.31 -1.13 -0.65; Cu -1.92 -0.78 -2.90; Zr 3.20 -1.58 0.30"}, "moving_most_across_the_top": "the guest", "at_the_end": {"neighbours": {"Cu": {"count": 2, "shortest_Å": 2.38, "mean_Å": 2.46}, "Zr": {"count": 8, "shortest_Å": 2.63, "mean_Å": 2.83}}, "charge_e": null, "moment_μB": 0.0, "cell's_moment_μB": 3.1}, "jump_Å": 2.54, "neighbours_left_behind": 4, "other_atoms_that_moved_over_1_Å": ["Cu 1.9", "Zr 1.2", "Zr 1.0"], "band": [[0.0, 0.0], [0.3, 0.16], [0.8, 0.44], [1.1, 0.6], [1.5, 0.87], [2.0], [2.4, 0.98], [2.5, 0.96], [2.5, 0.92], [2.6, 0.5], [2.5, 0.39]], "other_bands'_tops_eV": ["0.99", "1.23", "1.34 (unfinished)", "1.57 (unfinished)", "1.62 (unfinished)"], "moved_with_spin": false, "rise_in_the_cell's_pressure_from_start_to_top_GPa": 0.38}}, {"cell": 2, "took_the_site_of_a_host_atom": "Cu", "solution_energy_eV": {"r²SCAN": -1.34, "PBEsol": -1.42, "RPBE": -1.26}, "barrier_eV": {"r²SCAN": 1.11, "PBEsol": 1.13, "RPBE": 1.05}, "top_over_the_element_eV": {"r²SCAN": -0.23, "PBEsol": -0.28, "RPBE": -0.21}, "end_over_start_eV": {"r²SCAN": 0.77, "PBEsol": 0.79, "RPBE": 0.7}, "log10_of_the_hop's_rate_per_s": {"100 °C": {"r²SCAN": -2.1, "PBEsol": -2.4, "RPBE": -1.3, "spread": 1.1}, "400 °C": {"r²SCAN": 4.8, "PBEsol": 4.6, "RPBE": 5.3, "spread": 0.7}}, "host_settled_by_eV": {"r²SCAN": 0.03}, "in_r²SCAN": {"start's_distance_from_the_void_Å": 3.3, "at_the_start": {"neighbours": {"Cu": {"count": 2, "shortest_Å": 2.3, "mean_Å": 2.4}, "Zr": {"count": 8, "shortest_Å": 2.7, "mean_Å": 2.85}}, "charge_e": -1.53, "volume_Å³": 20.9, "moment_μB": 0.0, "cell's_moment_μB": 1.3, "atoms_near": "Cu 0.37 0.46 2.22; Cu -2.05 1.37 -0.42; Zr -1.95 -1.62 -0.93; Zr -0.41 1.00 -2.52; Zr 1.05 -1.73 -1.86; Zr 2.39 -0.99 1.13; Zr 0.20 2.75 0.79; Zr 2.47 0.91 -1.19; Zr -0.32 -2.34 1.77; Zr -2.37 0.05 1.96"}, "host_atoms_displaced_over_1_Å_at_the_start": {"Cu": 3, "Zr": 1}, "rise_in_the_cell's_pressure_on_insertion_GPa": 0.88, "estimated_change_at_a_relaxed_volume_eV": {"solution_energy": -0.04, "barrier": -0.02}, "at_the_top": {"neighbours": {"Cu": {"count": 1, "shortest_Å": 2.21, "mean_Å": 2.21}, "Zr": {"count": 7, "shortest_Å": 2.54, "mean_Å": 2.79}}, "charge_e": -1.55, "volume_Å³": 21.9, "moment_μB": 0.0, "cell's_moment_μB": 1.2, "atoms_near": "Cu -0.56 1.43 1.59; Zr 0.46 -1.01 -2.29; Zr 2.04 -0.01 1.59; Zr -2.44 -0.73 -0.76; Zr -0.93 -1.42 2.18; Zr 1.95 1.76 -0.97; Zr -0.89 1.79 -2.06; Zr 1.30 -3.03 0.00; Cu -2.54 2.32 -0.06"}, "moving_most_across_the_top": "the guest", "at_the_end": {"neighbours": {"Cu": {"count": 1, "shortest_Å": 2.38, "mean_Å": 2.38}, "Zr": {"count": 7, "shortest_Å": 2.56, "mean_Å": 2.74}}, "charge_e": -1.71, "volume_Å³": 22.4, "moment_μB": 0.0, "cell's_moment_μB": 2.1}, "jump_Å": 2.14, "neighbours_left_behind": 4, "other_atoms_that_moved_over_1_Å": ["Cu 1.5", "Zr 1.1"], "band": [[0.0, 0.0], [0.0, 0.05], [0.3, 0.35], [0.7, 0.82], [1.1, 1.08], [1.6, 0.92], [1.8, 0.79], [1.8, 0.8], [1.8, 0.81], [2.0, 0.88], [2.1, 0.86]], "band's_warnings": ["neb_end_point"], "other_bands'_tops_eV": ["1.08", "1.15", "1.15", "1.16", "1.16", "1.17"], "proposed_paths_that_gave_no_band": 1, "moved_with_spin": false, "rise_in_the_cell's_pressure_from_start_to_top_GPa": 0.22}}, {"cell": 3, "solution_energy_eV": {"r²SCAN": -1.0, "PBEsol": -1.05, "RPBE": -0.9}, "barrier_eV": {"r²SCAN": 0.5, "PBEsol": 0.59, "RPBE": 0.53}, "top_over_the_element_eV": {"r²SCAN": -0.5, "PBEsol": -0.45, "RPBE": -0.37}, "end_over_start_eV": {"r²SCAN": 0.15, "PBEsol": 0.28, "RPBE": 0.23}, "log10_of_the_hop's_rate_per_s": {"100 °C": {"r²SCAN": 6.1, "PBEsol": 4.9, "RPBE": 5.8, "spread": 1.2}, "400 °C": {"r²SCAN": 9.4, "PBEsol": 8.7, "RPBE": 9.2, "spread": 0.7}}, "in_r²SCAN": {"start's_distance_from_the_void_Å": 1.0, "at_the_start": {"neighbours": {"Cu": {"count": 3, "shortest_Å": 2.26, "mean_Å": 2.39}, "Zr": {"count": 6, "shortest_Å": 2.6, "mean_Å": 2.79}}, "charge_e": -1.02, "volume_Å³": 18.1, "moment_μB": 0.0, "cell's_moment_μB": 1.0, "atoms_near": "Cu -0.86 -0.92 1.87; Cu -1.01 1.32 -1.73; Cu -0.56 2.39 0.52; Zr 2.14 1.36 -0.58; Zr 0.69 -0.96 -2.42; Zr -2.70 0.48 0.34; Zr 1.89 -2.12 0.35; Zr 1.12 1.23 2.37; Zr -1.07 -2.67 -0.46; Cu -2.21 -0.88 -2.07; Cu -1.61 1.30 2.77; Cu 1.39 -1.53 2.87"}, "host_atoms_displaced_over_1_Å_at_the_start": {}, "rise_in_the_cell's_pressure_on_insertion_GPa": 1.13, "estimated_change_at_a_relaxed_volume_eV": {"solution_energy": -0.06, "barrier": -0.01}, "at_the_top": {"neighbours": {"Cu": {"count": 4, "shortest_Å": 2.27, "mean_Å": 2.46}, "Zr": {"count": 5, "shortest_Å": 2.66, "mean_Å": 2.75}}, "charge_e": -0.89, "volume_Å³": 17.6, "moment_μB": 0.0, "cell's_moment_μB": 2.9, "atoms_near": "Cu -0.13 0.38 2.23; Cu -1.50 -0.01 -1.85; Cu -0.45 2.16 -1.33; Cu 0.13 -2.07 1.62; Zr -0.52 -2.41 -0.99; Zr 1.32 -0.11 -2.32; Zr 2.01 1.90 -0.10; Zr -2.06 1.71 0.83; Zr 2.53 -1.31 0.37; Cu -2.18 -0.94 1.76; Cu 2.07 -0.35 2.84"}, "moving_most_across_the_top": "Zr, 2.7 Å from the guest", "at_the_end": {"neighbours": {"Cu": {"count": 4, "shortest_Å": 2.41, "mean_Å": 2.46}, "Zr": {"count": 6, "shortest_Å": 2.76, "mean_Å": 2.9}}, "charge_e": -1.0, "volume_Å³": 18.9, "moment_μB": 0.0, "cell's_moment_μB": 2.7}, "jump_Å": 2.62, "neighbours_left_behind": 5, "other_atoms_that_moved_over_1_Å": ["Cu 2.8", "Zr 2.4", "Cu 2.2", "Zr 1.5", "Zr 1.4", "Cu 1.1", "Cu 1.1", "Zr 1.0"], "band": [[0.0, 0.0], [0.3, 0.06], [0.5, 0.02], [1.3, 0.56], [1.6, 0.52], [1.8, 0.49], [2.2, 0.54], [2.6, 0.47], [2.6, 0.48], [2.6, 0.51], [2.6, 0.17]], "band's_warnings": ["neb_end_point"], "other_bands'_tops_eV": ["1.12", "1.42", "0.99 (unfinished)", "1.34 (unfinished)", "1.42 (unfinished)"], "moved_with_spin": false, "rise_in_the_cell's_pressure_from_start_to_top_GPa": 0.12}}, {"cell": 3, "solution_energy_eV": {"r²SCAN": -1.16, "PBEsol": -1.3, "RPBE": -1.09}, "barrier_eV": {"r²SCAN": 0.9, "PBEsol": 0.87, "RPBE": 0.81}, "top_over_the_element_eV": {"r²SCAN": -0.26, "PBEsol": -0.43, "RPBE": -0.28}, "end_over_start_eV": {"r²SCAN": 0.16, "PBEsol": 0.23, "RPBE": 0.22}, "log10_of_the_hop's_rate_per_s": {"100 °C": {"r²SCAN": 0.8, "PBEsol": 1.2, "RPBE": 1.9, "spread": 1.1}, "400 °C": {"r²SCAN": 6.4, "PBEsol": 6.7, "RPBE": 7.1, "spread": 0.7}}, "in_r²SCAN": {"start's_distance_from_the_void_Å": 0.4, "at_the_start": {"neighbours": {"Cu": {"count": 3, "shortest_Å": 2.59, "mean_Å": 2.69}, "Zr": {"count": 6, "shortest_Å": 2.64, "mean_Å": 2.69}}, "charge_e": -1.56, "volume_Å³": 21.2, "moment_μB": 0.0, "cell's_moment_μB": 1.3, "atoms_near": "Cu -1.49 0.89 -1.92; Zr 1.43 0.77 -2.09; Zr -2.11 1.33 0.88; Zr 1.75 -1.87 0.67; Cu -0.07 2.55 -0.73; Zr -1.45 -2.14 -0.57; Zr 1.53 1.25 1.81; Cu 0.93 -1.84 -1.93; Zr -0.70 -1.15 2.53"}, "host_atoms_displaced_over_1_Å_at_the_start": {}, "rise_in_the_cell's_pressure_on_insertion_GPa": 0.78, "estimated_change_at_a_relaxed_volume_eV": {"solution_energy": -0.03, "barrier": -0.01}, "at_the_top": {"neighbours": {"Cu": {"count": 2, "shortest_Å": 2.29, "mean_Å": 2.32}, "Zr": {"count": 6, "shortest_Å": 2.5, "mean_Å": 2.77}}, "charge_e": -1.29, "volume_Å³": 20.5, "moment_μB": 0.0, "cell's_moment_μB": 1.5, "atoms_near": "Cu -0.99 1.80 -1.00; Cu 1.42 -1.54 -1.07; Zr -1.09 -2.18 0.56; Zr -0.83 1.61 1.92; Zr 2.13 1.24 -0.95; Zr -0.84 -0.73 -2.65; Zr 2.10 -1.27 1.56; Zr -3.01 0.03 -0.44; Cu 0.62 3.18 0.19"}, "moving_most_across_the_top": "the guest", "at_the_end": {"neighbours": {"Cu": {"count": 3, "shortest_Å": 2.45, "mean_Å": 2.51}, "Zr": {"count": 7, "shortest_Å": 2.73, "mean_Å": 2.89}}, "charge_e": -1.26, "volume_Å³": 20.6, "moment_μB": 0.0}, "jump_Å": 2.78, "neighbours_left_behind": 4, "other_atoms_that_moved_over_1_Å": ["Cu 2.7", "Cu 2.5", "Cu 1.5"], "band": [[0.0, 0.0], [0.5, 0.41], [1.3, 0.84], [1.7, 0.77], [2.0, 0.77], [2.2, 0.65], [2.1, 0.74], [2.3, 0.76], [2.6, 0.45], [2.7, 0.38], [2.8, 0.11]], "other_bands'_tops_eV": ["0.84", "0.84", "1.37", "1.06 (unfinished)", "1.37 (unfinished)"], "moved_with_spin": false, "rise_in_the_cell's_pressure_from_start_to_top_GPa": 0.16}}], "run_times": ["a search for paths on the learned potential PET-MAD-S 1.6 (101 atoms): 2,534 s on 16 vCPUs (AMD EPYC).", "r²SCAN relaxations and elastic bands in our DFT code, for a guest in a void, 15 runs (101 atoms): 49 to 132 s each on one H100.", "searches for saddles and their ends with a learned potential, and not DFT, 7 runs (101 atoms): 94 to 274 s each on one shared H100.", "searches for lower electronic states, and single points in r²SCAN, PBEsol and RPBE, in our DFT code, 8 runs (100 to 101 atoms): 48 to 270 s each on one H100.", "a search for paths on the learned potential PET-MAD-S 1.6, 2 runs (101 atoms): 1,954 to 2,632 s each on 4 vCPUs (AMD EPYC).", "r²SCAN relaxation of an element's crystal in our DFT code (2 atoms): 6 s on 8 vCPUs (AMD EPYC).", "PBEsol relaxation of an element's crystal in our DFT code (2 atoms): 5 s on 8 vCPUs (AMD EPYC).", "RPBE relaxation of an element's crystal in our DFT code (2 atoms): 6 s on 8 vCPUs (AMD EPYC).", "searches for lower electronic states, and single points in r²SCAN, PBEsol and RPBE, in our DFT code, 2 runs (100 atoms): 63 to 140 s each on one H200."]}